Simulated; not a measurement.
{"formula": "GeO2N", "space_group": "Pm", "property": "Raman spectrum", "method": {"name": "harmonic modes at Γ, from force constants by displacements in r²SCAN+rVV10, and Born charges and Raman tensors by perturbation theory in r²SCAN, with Placzek's formula for a powder's areas at 532 nm and 300 K, off resonance", "program": "The DFT code, with our own scripts for the modes, their symmetries and their areas", "known_error": "In our tests on 40 insulators, half of 110 measured Raman lines were met within 1.4%, and nine in ten within 7%; the line of largest area was the one that is measured strongest in 8 of 10 crystals (whose spectra we took from memory), and no efficiency was set against a measured one."}, "notes": ["Strongest means of largest area. Widths aren't calculated, and a narrow line may stand taller.", "Only a few kinds of bond are examined in naming a mode's motion, so it may also stretch others.", "Polar modes are given at their transverse frequencies, with only the Raman area that is scattered within about 15 cm⁻¹ of those. Their longitudinal and oblique waves scatter at other frequencies, and are left out of the lines, the total and the shares.", "Stability away from Γ wasn't calculated.", "The remaining notes are on the crystal's structure and ground state.", "The gap in r²SCAN+rVV10 is typically 20 to 30% too narrow, by our tests."], "values": {"lines_allowed_by_symmetry": 21, "strongest_line_cm-1": 479, "strongest_line_percent_of_area": 33, "strongest_line_efficiency_1e-9_per_cm_per_sr": 120, "total_efficiency_1e-9_per_cm_per_sr": 360, "lines": [{"frequency_cm-1": 67, "symmetry": "A″", "area_percent_of_strongest": "<1", "kinetic_energy_and_motion": "N 88%; shifts N₂ groups"}, {"frequency_cm-1": 73, "symmetry": "A′", "area_percent_of_strongest": 15, "kinetic_energy_and_motion": "N 89%; shifts N₂ groups"}, {"frequency_cm-1": 100, "symmetry": "A′", "area_percent_of_strongest": 52, "kinetic_energy_and_motion": "N 91%; turns N₂ groups"}, {"frequency_cm-1": 103, "symmetry": "A″", "area_percent_of_strongest": 10, "kinetic_energy_and_motion": "Ge 80%, O 17%"}, {"frequency_cm-1": 107, "symmetry": "A′", "area_percent_of_strongest": 24, "kinetic_energy_and_motion": "N 87%; shifts N₂ groups"}, {"frequency_cm-1": 139, "symmetry": "A″", "area_percent_of_strongest": 12, "kinetic_energy_and_motion": "N 95%; turns N₂ groups"}, {"frequency_cm-1": 159, "symmetry": "A′", "area_percent_of_strongest": 11, "kinetic_energy_and_motion": "O 51%, Ge 41%"}, {"frequency_cm-1": 159, "symmetry": "A″", "area_percent_of_strongest": 2, "kinetic_energy_and_motion": "O 96%"}, {"frequency_cm-1": 212, "symmetry": "A″", "area_percent_of_strongest": 1, "kinetic_energy_and_motion": "O 85%"}, {"frequency_cm-1": 216, "symmetry": "A′", "area_percent_of_strongest": 12, "kinetic_energy_and_motion": "O 64%, Ge 35%"}, {"frequency_cm-1": 294, "symmetry": "A′", "area_percent_of_strongest": 10, "kinetic_energy_and_motion": "O 63%, Ge 37%"}, {"frequency_cm-1": 342, "symmetry": "A′", "area_percent_of_strongest": 2, "kinetic_energy_and_motion": "O 58%, Ge 42%"}, {"frequency_cm-1": 479, "symmetry": "A′", "area_percent_of_strongest": 100, "kinetic_energy_and_motion": "O 89%"}, {"frequency_cm-1": 573, "symmetry": "A′", "area_percent_of_strongest": "<1", "kinetic_energy_and_motion": "O 78%, Ge 22%; stretches Ge–O"}, {"frequency_cm-1": 610, "symmetry": "A′", "area_percent_of_strongest": 3, "kinetic_energy_and_motion": "O 77%, Ge 23%; stretches Ge–O"}, {"frequency_cm-1": 636, "symmetry": "A′", "area_percent_of_strongest": 30, "kinetic_energy_and_motion": "O 71%, Ge 29%; stretches Ge–O"}, {"frequency_cm-1": 755, "symmetry": "A″", "area_percent_of_strongest": 3, "kinetic_energy_and_motion": "O 84%, Ge 16%; stretches Ge–O"}, {"frequency_cm-1": 757, "symmetry": "A″", "area_percent_of_strongest": 2, "kinetic_energy_and_motion": "O 84%, Ge 16%; stretches Ge–O"}, {"frequency_cm-1": 824, "symmetry": "A′", "area_percent_of_strongest": 1, "kinetic_energy_and_motion": "O 91%; stretches Ge–O"}, {"frequency_cm-1": 924, "symmetry": "A′", "area_percent_of_strongest": "<1", "kinetic_energy_and_motion": "O 91%; stretches Ge–O"}, {"frequency_cm-1": 2409, "symmetry": "A′", "area_percent_of_strongest": 16, "kinetic_energy_and_motion": "N 100%; stretches N–N"}], "optical_modes_by_where_symmetry_allows_them": {"Raman and infrared": "14A′ + 7A″"}, "mean_electronic_permittivity": 2.58}, "structure": {"cell": {"a": 4.896, "b": 2.972, "c": 8.047, "beta": 104.69}, "sites": [["Ge", "1a", 0, 0, 0], ["Ge", "1a", 0.3954, 0, 0.748], ["O", "1a", 0.0652, 0, 0.7953], ["O", "1a", 0.6303, 0, 0.9533], ["O", "1b", 0.1224, 0.5, 0.1113], ["O", "1b", 0.4326, 0.5, 0.6385], ["N", "1a", 0.6485, 0, 0.3488], ["N", "1a", 0.8746, 0, 0.4114]], "relaxed_in": "r²SCAN+rVV10", "starting_structure": "a calculated one from the Alexandria database"}, "ground_state": {"method": "r²SCAN+rVV10", "program": "dft", "energy_above_hull_meV_per_atom": 147, "magnetic_order": "none"}, "notes_on_the_results": {"notes": ["In the vibration at 479 cm⁻¹, with the largest move of an atom taken as 0.1 Å, the first-order changes of length include +0.01 to +0.06 Å for Ge–O (1.75 to 1.76 Å long).", "For the three strongest lines, the sites with at least 15% of the kinetic energy are: O1 (37%) and O2 (36%) in the A′ line at 479 cm⁻¹; N1 (79%) in the A′ line at 100 cm⁻¹; O4 (34%) and O3 (34%) in the A′ line at 636 cm⁻¹. An element's sites are numbered in the structure's order."]}, "run_times": {"this_property": ["r²SCAN+rVV10 finite-difference Γ-point phonons with their ground state (8 atoms, 80 k-points): 39 s on 16 vCPUs (AMD EPYC).", "r²SCAN DFPT permittivity and Born charges with their ground state (8 atoms, 80 k-points, further k-points of its own for the field's response): 8 s on 16 vCPUs (AMD EPYC).", "r²SCAN DFPT Raman tensors and χ⁽²⁾ with their ground state (8 atoms, 48 k-points, 180-point k-mesh for the density and further k-points of its own for the field's response): 37 s on 16 vCPUs (AMD EPYC).", "Together these used 22 vCPU-minutes."]}}